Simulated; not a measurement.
{"formula": "YAl6", "space_group": "P4/nbm", "property": "electric field gradients and quadrupole couplings", "method": {"name": "r²SCAN", "program": "dft", "known_error": "In our tests on 74 crystals, 83 quadrupole couplings of various elements lay typically 10% from the measured ones, and within 25% four times in five, though small ones can be far off."}, "notes": ["The gradients are for atoms at rest. Vzz is the tensor's principal value of largest size. A coupling is the size of eQVzz/h, for the isotope's tabulated quadrupole moment Q (Stone, IAEA, INDC(NDS)-0833, 2021). A site's number counts its element's sites in the structure's order."], "caution": "Some of these results are doubtful; see the notes after them.", "structure": {"origin_choice": 2, "cell": {"a": 5.87, "c": 7.849}, "sites": [["Y", "2c", 0.75, 0.25, 0], ["Al", "4g", 0.25, 0.25, 0.1601], ["Al", "8m", 0.0741, 0.9259, 0.3551]], "relaxed_in": "r²SCAN", "starting_structure": "a calculated one from the Alexandria database"}, "values": {"sites": {"Y": {"Vzz_1e21_V_per_m2": 0.51, "asymmetry": 0.0}, "Al1": {"Vzz_1e21_V_per_m2": -0.33, "asymmetry": 0.0, "Vzz_axis": "along c (towards a neighbouring Al)", "isotope": "27Al", "quadrupole_coupling_size_MHz": 1.19, "highest_NQR_line_MHz": 0.356}, "Al2": {"Vzz_1e21_V_per_m2": -2.6, "asymmetry": 0.6, "Vzz_axis": "towards a neighbouring Al", "isotope": "27Al", "quadrupole_coupling_size_MHz": 9.2, "highest_NQR_line_MHz": 2.6}}}, "ground_state": {"method": "r²SCAN", "program": "dft", "energy_above_hull_meV_per_atom": 84, "magnetic_order": "none"}, "notes_on_the_results": {"notes": ["By Löwdin's projections, Al1's p orbital along the axis of Vzz holds 0.79 electrons, and the two across it 0.80 each on average; Al2's p orbital along the axis of Vzz holds 0.78 electrons, and the two across it 0.63 each on average. These counts move charge from anions to cations, so they compare only between sites with like neighbours, and to about 0.03 electron. In our tests an imbalance of under 0.2 electron followed the gradient poorly.", "At Y, a coarser mesh of k-points may change the gradient by up to a quarter, or by 0.04 × 10²¹ V/m² where it is small."]}, "run_times": {"this_property": ["r²SCAN single point with electric field gradients (14 atoms, 720 k-points): 7 s on 16 vCPUs (AMD EPYC).", "r²SCAN single point with electric field gradients (14 atoms, 360 k-points): 9 s on 4 vCPUs (AMD EPYC).", "r²SCAN single point (14 atoms, 360 k-points): 15 s on 4 vCPUs (AMD EPYC).", "Together these used 3.5 vCPU-minutes."]}}